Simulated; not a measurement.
{"material": "amorphous SiO₂/largely crystalline HfO₂ with an oxide layer of 75% Ta and 25% V", "family": "dipole layers between amorphous silica and largely crystalline hafnia", "design": {"dopant": "Ta", "codopant": "V", "share": 25}, "added_cations_1e14_per_cm2": {"Ta": 5.44, "V": 1.81}, "method": "Learned potentials made this structure. NEP89 quenched the two films, and PET-MAD relaxed them, and then, with every mass set to 25 u, melted the middle of the stack at 5000 K, held it at 3200 K for 4.5 ps, cooled it to 1400 K in 9 ps and then to 100 K, and relaxed it. r²SCAN at 500 eV (PAW, Γ point, dipole correction) then relaxed it for up to 12 steps, towards 0.12 eV/Å. Atoms tagged 0 stayed where the potentials put them, and those tagged 2 moved as one body. The undoped stacks' and crystalline oxides' values were calculated beforehand in the DFT code, with the same PAW files. A threshold shift is the vacuum step of a blank, which is the same stack with a layer of HfO₂, less this stack's.", "check_against_measurements": "This method missed its check: for six elements, differences between mean shifts were 0.32 V off, where 0.25 was allowed and predicting no change gives 0.44. That supports a large change's direction, and not its size. The other quantities are unchecked. No measured shift was compared for V.", "limits": "There is no silicon channel, gate metal or fixed charge, and the layer was put at the interface by hand. The potentials have no explicit long-range electrostatics. PET-MAD's energies favour large dipoles more than r²SCAN's do, so it probably exaggerates differences between layers. The slab's free faces can set its gap. The melt's height is fixed by an assumed volume for each oxide, which the added thickness mostly repeats.", "note": "This is one small glass. Its step scatters from glass to glass by 0.6 to 1.2 V, depending on the layer, so only the mean of many is a prediction. A state's shares are as the DFT code divides it among the atoms, and another division would give other shares.", "zero_of_the_shifts": "The blank only adds HfO₂ to HfO₂, which should shift nothing, yet its vacuum step lies 0.26 ± 0.05 V from that of the stack with no layer, for an unknown cause. So the zero of these shifts is unsure by about that much, and those from the blank were mostly more negative than the measured ones. This layer's mean shift is negative from the blank and positive from the stack with no layer, so the calculation doesn't show which way it moves a threshold.", "threshold_shift_of_all_cells_V": {"mean": -0.199, "standard_error": 0.051, "cells": 126, "mean_from_the_stack_with_no_layer": 0.058}, "r2SCAN": {"vacuum_step_hafnia_less_silica_eV": -1.482, "slab_gap_eV": 2.917, "highest_filled_state_shares": {"Si": 0.0, "O": 0.96, "Hf": 0.04, "V": 0.0, "Ta": 0.0}, "lowest_empty_state_shares": {"Si": 0.0, "O": 0.28, "Hf": 0.03, "V": 0.67, "Ta": 0.03}, "threshold_shift_V": -0.301, "largest_force_left_eV_per_angstrom": 0.091, "dopants": {"Ta": {"effective_coordination_number": 4.72, "oxygen_bond_angstrom": 1.914, "share_of_its_oxygens_on_Si": 0.17, "share_of_its_oxygens_on_Hf": 0.39}, "V": {"effective_coordination_number": 3.75, "oxygen_bond_angstrom": 1.707, "share_of_its_oxygens_on_Si": 0.12, "share_of_its_oxygens_on_Hf": 0.38}}, "Si_O_Si_bridges": 45, "oxygens_on_one_Si": 6, "O_O_bonds": 0}, "structure_from_the_learned_potentials": {"cell_angstrom": [10.5, 10.5, 30.0], "elements": "Si Si Si O O Si O Si O O O O O Si O Si O Si O O O Si O O Si O O O O O Si Si Si O Si Si O Si O O O O Si O Si O O O O O Si Si O O O Si Si O O O Si O O Si O O O O O O O O O O Hf O Hf Hf Hf O O Hf O O O O O O Hf Hf O Hf Hf O O Hf Hf O O Hf Hf Hf O O O Hf O Hf O Hf Hf O O O O O Hf O O Hf O O O O O O O O O O Hf O O O O O Hf O O Hf O O O Hf O O O O O O O V Ta O Ta O Ta O O Ta Ta O O O Ta O O V O O O O", "tags": "0111111110000101010111011111001000110011111001111100000000010000100101112111222211211221122121221212212121112212111211221111212112112221212222211111111111111111111111111111", "positions_angstrom": [[6.223, 4.49, 6.601], [5.977, 4.174, 9.692], [8.438, 2.556, 10.647], [2.411, 10.109, 13.994], [8.717, 7.828, 13.026], [1.157, 5.764, 10.708], [0.929, 5.07, 9.271], [9.299, 7.417, 11.575], [10.263, 6.085, 11.519], [4.187, 0.811, 5.95], [7.568, 8.087, 6.052], [6.368, 3.982, 8.129], [7.666, 4.291, 5.853], [4.77, 7.161, 12.409], [9.73, 7.758, 7.533], [5.533, 0.378, 11.634], [4.166, 2.169, 8.145], [7.674, 1.374, 13.29], [9.373, 4.705, 7.788], [8.689, 1.93, 12.128], [4.568, 10.016, 12.565], [3.066, 9.438, 12.675], [4.89, 8.663, 6.406], [3.327, 7.842, 12.746], [8.88, 9.026, 14.12], [6.096, 5.738, 9.865], [8.066, 7.265, 10.548], [6.784, 10.175, 10.829], [3.679, 10.112, 8.244], [10.27, 10.38, 7.261], [7.437, 0.075, 9.375], [9.988, 9.17, 8.275], [6.169, 7.696, 6.861], [6.127, 0.39, 8.426], [6.548, 7.243, 9.994], [3.712, 4.331, 11.622], [9.416, 6.224, 5.504], [9.2, 7.764, 5.998], [9.718, 3.409, 10.168], [2.146, 4.742, 11.481], [5.639, 7.244, 13.778], [10.273, 8.636, 11.113], [1.26, 8.671, 10.45], [8.571, 9.499, 8.952], [10.389, 3.931, 8.8], [5.517, 7.835, 11.12], [8.31, 1.414, 9.522], [7.06, 3.388, 10.584], [1.901, 7.182, 10.459], [7.98, 10.35, 13.768], [9.216, 4.729, 6.157], [3.746, 9.859, 6.624], [6.428, 7.874, 8.485], [5.076, 3.48, 5.996], [2.205, 9.547, 6.083], [0.645, 10.102, 5.928], [0.906, 2.618, 6.258], [0.977, 9.071, 8.895], [0.717, 1.18, 5.456], [4.491, 3.786, 10.306], [3.995, 2.358, 6.524], [5.842, 6.102, 6.563], [2.51, 2.918, 6.132], [4.596, 0.791, 8.907], [4.548, 0.984, 10.49], [0.59, 2.769, 7.878], [10.373, 3.712, 5.581], [2.179, 9.685, 11.319], [10.183, 8.895, 5.232], [4.255, 6.024, 17.321], [8.694, 8.401, 15.588], [4.531, 5.612, 12.101], [9.775, 4.684, 22.945], [7.667, 2.405, 14.553], [8.062, 4.672, 18.775], [1.161, 5.99, 21.145], [1.026, 0.549, 23.238], [6.275, 8.458, 24.335], [2.771, 3.211, 24.338], [6.275, 9.931, 22.946], [1.175, 6.356, 16.598], [9.908, 1.95, 20.713], [6.274, 1.959, 22.753], [1.052, 0.868, 21.17], [2.537, 6.224, 19.031], [4.523, 1.914, 24.71], [1.025, 1.919, 24.71], [4.375, 0.78, 21.113], [6.344, 2.46, 20.641], [9.775, 3.213, 24.338], [2.776, 9.934, 22.952], [9.678, 7.434, 20.626], [6.272, 3.21, 24.337], [9.085, 8.479, 18.738], [1.025, 7.167, 24.711], [9.778, 8.462, 24.339], [4.6, 10.098, 19.404], [2.775, 1.962, 22.752], [0.982, 3.289, 20.546], [4.525, 0.548, 23.237], [4.522, 5.796, 23.231], [7.921, 10.092, 19.488], [6.278, 7.208, 22.748], [4.659, 6.048, 20.781], [8.021, 1.915, 24.709], [8.036, 7.612, 17.273], [4.468, 8.607, 20.842], [2.79, 2.127, 20.672], [8.026, 7.165, 24.704], [1.024, 5.801, 23.235], [6.356, 7.424, 20.598], [1.021, 4.362, 24.764], [7.928, 6.1, 21.139], [8.304, 3.314, 20.318], [0.309, 3.919, 17.697], [4.523, 4.356, 24.759], [1.075, 4.872, 19.393], [0.909, 8.469, 20.54], [9.781, 1.964, 22.754], [2.776, 8.46, 24.337], [3.208, 8.624, 18.645], [4.475, 3.354, 20.756], [7.787, 0.192, 17.33], [6.173, 3.834, 18.982], [8.023, 4.357, 24.76], [6.274, 0.936, 19.435], [9.777, 9.934, 22.951], [7.245, 4.629, 13.032], [8.028, 8.672, 20.988], [6.274, 4.681, 22.945], [2.647, 7.6, 20.639], [8.151, 0.85, 21.139], [4.526, 7.163, 24.704], [2.774, 7.211, 22.751], [9.786, 7.213, 22.752], [2.827, 0.918, 19.065], [8.024, 5.796, 23.233], [3.693, 7.929, 15.763], [2.772, 4.684, 22.949], [8.025, 0.546, 23.238], [4.527, 9.604, 24.762], [8.023, 9.606, 24.763], [1.027, 9.61, 24.768], [4.49, 4.885, 19.136], [8.348, 2.988, 17.4], [3.631, 3.282, 12.904], [2.997, 3.492, 18.684], [6.297, 8.912, 19.073], [1.416, 8.953, 16.598], [8.868, 5.778, 17.049], [10.413, 9.558, 14.071], [8.943, 1.376, 17.275], [1.089, 10.253, 15.383], [4.07, 3.11, 16.089], [5.229, 6.645, 15.545], [6.901, 6.364, 18.78], [3.118, 3.834, 14.658], [9.791, 5.748, 19.406], [9.27, 4.734, 14.734], [3.355, 1.799, 17.389], [0.006, 4.958, 16.203], [6.19, 1.451, 12.634], [10.093, 0.916, 16.05], [4.638, 0.548, 17.386], [2.725, 7.46, 17.236], [6.434, 5.084, 15.541], [3.654, 5.52, 14.695], [7.605, 4.212, 14.502], [6.244, 7.83, 16.476], [2.113, 1.262, 16.14], [9.572, 0.991, 18.909], [1.302, 3.976, 15.053]]}, "structure_after_r2SCAN": {"cell_angstrom": [10.5, 10.5, 30.0], "elements": "Si Si Si O O Si O Si O O O O O Si O Si O Si O O O Si O O Si O O O O O Si Si Si O Si Si O Si O O O O Si O Si O O O O O Si Si O O O Si Si O O O Si O O Si O O O O O O O O O O Hf O Hf Hf Hf O O Hf O O O O O O Hf Hf O Hf Hf O O Hf Hf O O Hf Hf Hf O O O Hf O Hf O Hf Hf O O O O O Hf O O Hf O O O O O O O O O O Hf O O O O O Hf O O Hf O O O Hf O O O O O O O V Ta O Ta O Ta O O Ta Ta O O O Ta O O V O O O O", "tags": "0111111110000101010111011111001000110011111001111100000000010000100101112111222211211221122121221212212121112212111211221111212112112221212222211111111111111111111111111111", "positions_angstrom": [[6.223, 4.49, 6.601], [6.036, 4.172, 9.692], [8.449, 2.52, 10.58], [2.658, 10.126, 13.955], [8.912, 7.863, 13.104], [1.205, 5.779, 10.689], [0.956, 5.044, 9.277], [9.393, 7.473, 11.61], [10.323, 6.121, 11.502], [4.187, 0.811, 5.95], [7.568, 8.087, 6.052], [6.368, 3.982, 8.129], [7.666, 4.291, 5.853], [4.882, 7.154, 12.361], [9.73, 7.758, 7.533], [5.625, 0.421, 11.619], [4.166, 2.169, 8.145], [7.804, 1.362, 13.258], [9.373, 4.705, 7.788], [8.752, 1.841, 12.02], [4.718, 9.942, 12.479], [3.211, 9.406, 12.616], [4.89, 8.663, 6.406], [3.433, 7.807, 12.732], [9.135, 9.104, 14.141], [6.426, 5.684, 9.941], [8.139, 7.414, 10.604], [6.878, 10.254, 10.814], [3.679, 10.112, 8.244], [10.27, 10.38, 7.261], [7.468, 0.113, 9.328], [9.988, 9.17, 8.275], [6.169, 7.696, 6.861], [6.127, 0.39, 8.426], [6.655, 7.247, 9.982], [3.772, 4.367, 11.582], [9.416, 6.224, 5.504], [9.2, 7.764, 5.998], [9.686, 3.456, 10.164], [2.213, 4.797, 11.489], [5.84, 7.259, 13.662], [10.378, 8.682, 11.153], [1.331, 8.684, 10.432], [8.571, 9.499, 8.952], [10.389, 3.931, 8.8], [5.54, 7.815, 11.024], [8.372, 1.442, 9.386], [6.998, 3.228, 10.581], [1.954, 7.188, 10.41], [8.17, 10.375, 13.787], [9.216, 4.729, 6.157], [3.746, 9.859, 6.624], [6.428, 7.874, 8.485], [5.076, 3.48, 5.996], [2.205, 9.547, 6.083], [0.645, 10.102, 5.928], [0.906, 2.618, 6.258], [0.977, 9.071, 8.895], [0.717, 1.18, 5.456], [4.504, 3.892, 10.217], [3.995, 2.358, 6.524], [5.842, 6.102, 6.563], [2.51, 2.918, 6.132], [4.596, 0.791, 8.907], [4.61, 1.031, 10.495], [0.59, 2.769, 7.878], [10.373, 3.712, 5.581], [2.302, 9.669, 11.283], [10.183, 8.895, 5.232], [4.673, 6.078, 17.239], [9.048, 8.534, 15.638], [4.655, 5.599, 12.078], [10.267, 4.866, 22.877], [7.911, 2.46, 14.459], [8.521, 4.775, 18.704], [1.626, 6.15, 21.065], [1.518, 0.731, 23.17], [6.767, 8.639, 24.267], [3.263, 3.393, 24.269], [6.767, 10.113, 22.878], [1.584, 6.247, 16.863], [10.388, 2.139, 20.644], [6.766, 2.141, 22.684], [1.532, 1.048, 21.091], [3.08, 6.325, 19.04], [5.015, 2.096, 24.642], [1.517, 2.101, 24.642], [4.9, 0.957, 21.038], [6.796, 2.569, 20.573], [10.267, 3.395, 24.269], [3.268, 10.116, 22.883], [10.165, 7.594, 20.553], [6.764, 3.392, 24.269], [9.554, 8.598, 18.702], [1.517, 7.349, 24.643], [10.27, 8.644, 24.271], [5.101, 10.22, 19.318], [3.267, 2.143, 22.684], [1.47, 3.465, 20.449], [5.016, 0.729, 23.169], [5.014, 5.978, 23.162], [8.423, 10.227, 19.448], [6.77, 7.39, 22.68], [5.155, 6.183, 20.754], [8.513, 2.096, 24.64], [8.345, 7.767, 17.307], [4.973, 8.757, 20.752], [3.259, 2.265, 20.585], [8.518, 7.346, 24.636], [1.516, 5.983, 23.166], [6.839, 7.549, 20.54], [1.513, 4.543, 24.696], [8.418, 6.267, 21.079], [8.771, 3.456, 20.255], [0.494, 3.925, 17.812], [5.015, 4.538, 24.69], [1.518, 5.056, 19.298], [1.413, 8.621, 20.461], [10.273, 2.146, 22.685], [3.268, 8.642, 24.269], [3.683, 8.723, 18.551], [4.932, 3.51, 20.688], [8.229, 0.275, 17.285], [6.644, 3.929, 18.929], [8.515, 4.539, 24.691], [6.764, 1.039, 19.366], [10.269, 10.116, 22.882], [7.753, 4.703, 12.909], [8.497, 8.833, 20.947], [6.766, 4.863, 22.877], [3.139, 7.742, 20.581], [8.641, 1.013, 21.077], [5.018, 7.344, 24.636], [3.266, 7.393, 22.682], [10.277, 7.395, 22.683], [3.344, 1.001, 19.025], [8.516, 5.978, 23.164], [4.019, 7.931, 15.675], [3.264, 4.866, 22.88], [8.516, 0.728, 23.169], [5.019, 9.786, 24.694], [8.515, 9.788, 24.695], [1.519, 9.792, 24.699], [4.963, 4.988, 19.101], [8.668, 3.084, 17.262], [3.752, 3.276, 12.822], [3.476, 3.569, 18.578], [6.827, 8.998, 18.944], [1.728, 8.906, 16.536], [9.237, 5.933, 17.006], [10.662, 9.652, 14.038], [9.338, 1.501, 17.214], [1.387, 10.257, 15.361], [4.524, 3.058, 15.955], [5.581, 6.66, 15.459], [7.303, 6.443, 18.749], [3.442, 3.798, 14.63], [10.236, 5.912, 19.354], [9.661, 4.698, 14.765], [3.82, 1.818, 17.298], [0.331, 4.952, 16.279], [6.272, 1.42, 12.709], [10.487, 1.046, 15.995], [5.114, 0.575, 17.304], [3.13, 7.517, 17.209], [6.808, 5.124, 15.39], [3.998, 5.474, 14.684], [7.997, 4.252, 14.399], [6.613, 7.859, 16.34], [2.526, 1.203, 16.142], [10.008, 1.163, 18.842], [1.677, 3.974, 15.215]]}, "run_times": ["melt and quench of 2 cells with the learned potential PET-MAD, 64 runs (172 atoms): 2,149 to 5,078 s each on 4 vCPUs (AMD EPYC, Intel Xeon).", "r²SCAN relaxation, 128 runs (172 atoms): 144 to 738 s each on 16 vCPUs (AMD EPYC, Intel Xeon).", "HSE06 single point, 4 runs (172 atoms): 580 to 1,245 s each on 16 vCPUs (AMD EPYC, Intel Xeon)."]}